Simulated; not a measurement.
{"step": "SiF2I* → SiFI* + F*", "face": "HfSi(210)", "about": "Part of a network of reactions for the thermal atomic layer deposition of HfSi on itself. The slab was cut from the crystal at rev-vdW-DF2's lattice (a = 6.878, b = 3.778, c = 5.234 Å), and is 6.0 Å thick, with its lowest 42% of atoms held and Si outermost. In rev-vdW-DF2 it had the lowest surface energy of 39 endings of 9 low-index faces that aren't polar, each in its smallest cell, at chemical potentials midway between those of the film's equilibria with its two neighbouring solids. In rev-vdW-DF2's tests of this slab with Cl, CO and an adatom, a finer k-mesh than the energies' moved an energy of adsorption by up to 0.004 eV (0.2%), a wider cell (where the site was the same) by 0.009 eV (0.5%), and more held layers by 0.07 eV (4.1%), where the percentages are of those energies' mean size.", "method": "Plane-wave PAW DFT in our DFT code. rev-vdW-DF2 made the structures and vibrations, from starts that learned potentials proposed, and r²SCAN+rVV10, optB88-vdW and RPBE are single points on those structures. optB88-vdW is close kin to rev-vdW-DF2, so their agreement shows little, and RPBE has no dispersion, so it binds large fragments too weakly. A star marks what is adsorbed. Each fragment is alone in its cell on a clean face, where a film that grows is crowded and rough. Energies are electronic, with no zero-point energy unless they say so. The slab is Hf24Si24, with its lowest 20 atoms held, in a cell of 1.07 nm² by 22.5 Å, with a dipole correction. Its k-mesh is 2×2 shifted for structures and 3×3 for energies, which are extrapolated from a Gaussian smearing of 0.2 eV. Each energy had a search for lower electronic states. rev-vdW-DF2's also tested for a magnet, and the other methods have spin only where it found one. Wavenumbers are with the slab held still, so by the reduced mass the stretch of a bond to one of its atoms is too low, by up to about half where that atom is much the lighter. Reactants and products are each at their lowest found, and apart, from runs that aren't among those timed here. Atoms count as bonded within 1.22 times the sum of their covalent radii plus 0.1 Å, and hollows of different stacking aren't told apart.", "search": "The learned potential PET-MAD began 18 scans and 40 guesses with the bonds half made, and refined the lowest, which it also tried at 24 other places. Another learned potential climbed from 32 copies of the lowest tops. DFT tried 2 of the lowest paths, and a lower one may exist. Moves between sites and conformers are taken to be faster than the step. One calculator jumped between all these structures, which is the likely cause of any warning on its trajectory's energy.", "known_errors": ["Against 15 barriers of small molecules on Ru, Rh, Ir and NiAl, derived from measurements (three are those of functionals that match molecular beams, one of them RPBE), the mean absolute error was 0.41 eV (46% of the mean size) in rev-vdW-DF2, 0.50 (55%) in r²SCAN+rVV10, 0.35 (39%) in optB88-vdW and 0.16 (18%) in RPBE. On average rev-vdW-DF2 put the 7 from the gas 0.56 eV (77%) too low, the 5 splittings on the surface 0.29 eV (31%) too low and the 3 recombinations 0.28 eV (22%) too high. In rev-vdW-DF2, 29 differences between them of over 0.2 eV (0.87 on average) were 58% off, and 86% had the right sign. So rev-vdW-DF2 missed our pass mark (0.2 eV and 25%, with differences under 50% off and 85% right in sign). RPBE met it. Trends between faces are barely tested. No measured case had a halogen, a precursor or a large ligand, or was on Mo or a silicide.", "A random 162 steps were searched again on PET-MAD alone, about three times as hard and from another seed. In rev-vdW-DF2 its top was over 0.1 eV lower (about 14% of a typical barrier) in 24, and that much higher in 11. Only 10 of the lower ones were converged saddles that lead to the products, and those were at most 0.5 eV lower.", "As a test of the program alone, VASP made r²SCAN+rVV10 single points on the same structures for 1099 steps of smaller fragments without spin. Its barriers differed from our DFT code's by a mean 0.004 eV (0.6% of their mean size), and by at most 0.03."], "outcome": "The top is a saddle that was converged on DFT's forces, with a negative curvature along its mode. DFT relaxations from its two sides gave the structures before and after it. Those could stop at 0.05 eV/Å, so either may be a shelf and no true minimum.", "top_above_the_reactants_eV": {"rev-vdW-DF2": 0.33, "r²SCAN+rVV10": 0.46, "optB88-vdW": 0.33, "RPBE": 0.3, "range": "0.16 eV, 45% of their mean size (0.13 eV without RPBE)"}, "reaction_energy_eV": {"rev-vdW-DF2": 0.04, "r²SCAN+rVV10": 0.09, "optB88-vdW": 0.04, "RPBE": -0.12, "range": "0.21 eV, of values near zero (0.05 eV without RPBE)", "signs": "differ, but only by RPBE's"}, "rates": {"about": "By transition-state theory, at kT/h over the highest in free energy of the top and the two sides, with no tunnelling, diffusion or count of equivalent paths. Where two fragments meet, a constant is per site, and is to be multiplied by both coverages. The adsorbate's atoms vibrate harmonically on a rigid slab, with imaginary modes and those under 50 cm⁻¹ raised to that, which understates the entropy of what is loosely bound.", "°C": [200, 300, 400], "forward": {"rev-vdW-DF2_zero_point_change_to_the_top_eV": -0.02, "rev-vdW-DF2_prefactor_over_the_top_at_300_°C_per_s": "8.5e+12", "log10_rate_constant_per_s": {"rev-vdW-DF2": [9.6, 10.2, 10.7], "r²SCAN+rVV10": [8.3, 9.1, 9.7], "optB88-vdW": [9.7, 10.3, 10.7], "RPBE": [9.9, 10.5, 10.9], "range": [1.6, 1.4, 1.2], "range_without_RPBE": [1.4, 1.2, 1.0]}}, "backward": {"rev-vdW-DF2_zero_point_change_to_the_top_eV": -0.01, "rev-vdW-DF2_prefactor_over_the_top_at_300_°C_per_s": "3.2e+12", "log10_rate_constant_per_s": {"rev-vdW-DF2": [9.5, 10.0, 10.4], "r²SCAN+rVV10": [8.7, 9.4, 9.8], "optB88-vdW": [9.5, 10.1, 10.4], "RPBE": [8.1, 8.9, 9.4], "range": [1.4, 1.2, 1.0], "range_without_RPBE": [0.8, 0.7, 0.6]}}}, "in_rev-vdW-DF2": {"apart": {"SiF2I*": "F to 1 Hf; Si to 2 Hf; I to 1 Hf", "F*": "F to 1 Hf", "SiFI*": "Si to 2 Hf and 1 Si; I to 1 Hf"}, "along_the_path": {"before": {"eV_against_the_top_on_the_structures_mesh": -0.34, "parting_F1–Si2_Å": 1.75, "bonded": "F to 1 Hf; Si to 2 Hf; I to 1 Hf"}, "top": {"eV_against_the_top_on_the_structures_mesh": 0.0, "parting_F1–Si2_Å": 2.52, "bonded": "F to 1 Hf; Si to 1 Hf; I to 1 Hf"}, "after": {"eV_against_the_top_on_the_structures_mesh": -0.3, "parting_F1–Si2_Å": 4.29, "bonded": "F to 1 Hf; Si to 2 Hf and 1 Si; I to 1 Hf"}}, "at_the_top": {"bonds_to_the_slab_Å": {"F1–Hf(s)": [1.98], "Si2–Hf(s)": [2.56], "I4–Hf(s)": [3.02]}, "own_bonds_Å": {"Si2–F3": 1.61, "Si2–I4": 2.65}, "bader_charge_e": -0.95, "bader_charges_e": {"F1": -0.73, "Si2": 1.07, "F3": -0.85, "I4": -0.44}, "work_function_eV": {"clean": 4.4, "with_it": 4.87}, "d_band_centre_of_the_bonded_atoms_when_clean_eV": 1.4, "largest_move_of_a_slab_atom_Å": 0.31, "wavenumbers_cm-1": "118i 35 48 72 90 147 154 167 197 290 483 832", "structure_Å": "F1 0.00 0.00 1.81; Si2 0.32 2.50 1.65; F3 1.07 2.30 3.06; I4 -2.04 3.25 2.57; Hf(s) 0.12 -0.40 -0.13; Hf(s) 0.78 2.82 -0.85; Hf(s) -2.25 4.19 -0.29"}}, "run_times": ["a search for a fragment's poses with the learned potential PET-MAD (52 atoms): 321 s on 16 vCPUs (Intel Xeon).", "a search for a step's saddles with the learned potential PET-MAD (52 atoms): 716 s on 16 vCPUs (Intel Xeon).", "rev-vdW-DF2 search for a saddle and its ends in our DFT code, with the learned potential PET-MAD choosing the steps (52 atoms): 562 s on 16 vCPUs (AMD EPYC).", "rev-vdW-DF2 relaxation of a slab in our DFT code (48 atoms): 69 s on 16 vCPUs (Intel Xeon).", "rev-vdW-DF2 single point on a slab in our DFT code, with a search for lower electronic states, 3 runs (48 to 52 atoms): 25 to 248 s each on 16 vCPUs (AMD EPYC, Intel Xeon).", "r²SCAN+rVV10 single point on a slab in our DFT code, with a search for lower electronic states, 2 runs (48 to 52 atoms): 90 to 110 s each on 16 vCPUs (AMD EPYC, Intel Xeon).", "optB88-vdW single point on a slab in our DFT code, with a search for lower electronic states, 2 runs (48 to 52 atoms): 47 to 50 s each on 16 vCPUs (AMD EPYC).", "RPBE single point on a slab in our DFT code, with a search for lower electronic states, 2 runs (48 to 52 atoms): 24 to 44 s each on 16 vCPUs (AMD EPYC).", "searches for saddles and their ends with a learned potential, and not DFT (52 atoms): 20 s on one shared H100.", "rev-vdW-DF2 force constants of an adsorbate by finite differences in our DFT code (52 atoms): 507 s on 16 vCPUs (AMD EPYC)."]}